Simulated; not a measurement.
{"formula": "KF·4H2O", "space_group": "P2_1/c", "property": "dielectric response", "method": {"name": "r²SCAN perturbation theory for the field, and r²SCAN+rVV10 finite displacements for the vibrations, at 0 K", "program": "dft"}, "notes": ["Harmonic stretches of bonds to H lie several per cent above the real ones.", "Any group that turns in the real crystal, and would add to the static permittivity, is held here in one orientation.", "The indices and the reflectance, at normal incidence, hold well below the gap and above the vibrations, and the polarisability is by Clausius and Mossotti's relation. A single permittivity is a mean over directions, and the single index and the reflectance follow from the mean electronic permittivity. The principal indices are listed lowest first, and the birefringence is their spread.", "Tensors have x along a and y in the plane of a and b, and a Born tensor is that of the atom at its site's listed position, with a row for each direction of the field. An element's sites are numbered in the structure's order.", "The listed frequencies are harmonic, at Γ and transverse, with each degenerate set given once. Stability away from Γ wasn't calculated.", "The remaining notes are on the crystal's structure and ground state.", "The gap in r²SCAN+rVV10 is typically 20 to 30% too narrow, by our tests."], "caution": "Some of these results are doubtful; see the notes after them.", "values": {"static_permittivity": 4.21, "electronic_permittivity": 1.9, "ionic_permittivity": 2.32, "refractive_index": 1.38, "principal_refractive_indices": [1.376, 1.377, 1.378], "birefringence": 0.002, "reflectance_below_the_gap": 0.025, "electronic_polarisability_Å3_per_formula_unit": 7.87, "static_permittivity_tensor": [[4.08, 0, 0.21], [0, 4.27, 0], [0.21, 0, 4.29]], "electronic_permittivity_tensor": [[1.89, 0, 0], [0, 1.9, 0], [0, 0, 1.9]], "born_charges_e": [{"site": "K", "mean": 1.12, "tensor": [[1.13, -0.01, -0.01], [-0.01, 1.12, 0], [-0.01, -0.02, 1.12]]}, {"site": "O1", "mean": -0.99, "tensor": [[-1.18, 0.13, 0.11], [0.1, -0.91, 0.02], [0.07, 0.02, -0.88]]}, {"site": "O2", "mean": -0.97, "tensor": [[-0.88, 0, -0.04], [-0.04, -0.92, -0.08], [-0.07, -0.09, -1.12]]}, {"site": "O3", "mean": -1.01, "tensor": [[-1.05, -0.01, 0.08], [-0.01, -1.09, -0.05], [0.07, -0.04, -0.88]]}, {"site": "O4", "mean": -1.02, "tensor": [[-0.87, -0.1, -0.09], [-0.09, -1.07, 0.11], [-0.11, 0.1, -1.13]]}, {"site": "H1", "mean": 0.5, "tensor": [[0.87, -0.09, 0.12], [-0.09, 0.31, 0.01], [0.12, 0.02, 0.32]]}, {"site": "H2", "mean": 0.54, "tensor": [[0.68, -0.31, -0.3], [-0.3, 0.49, 0.16], [-0.26, 0.15, 0.46]]}, {"site": "H3", "mean": 0.49, "tensor": [[0.33, -0.01, -0.14], [-0.01, 0.33, -0.11], [-0.14, -0.11, 0.8]]}, {"site": "H4", "mean": 0.53, "tensor": [[0.47, 0.16, 0.25], [0.18, 0.51, 0.27], [0.28, 0.27, 0.62]]}, {"site": "H5", "mean": 0.52, "tensor": [[0.28, 0.01, 0.01], [-0.01, 0.92, 0.18], [-0.01, 0.16, 0.37]]}, {"site": "H6", "mean": 0.52, "tensor": [[0.83, 0.27, 0.13], [0.25, 0.4, 0.06], [0.11, 0.07, 0.35]]}, {"site": "H7", "mean": 0.53, "tensor": [[0.32, 0.11, 0.09], [0.14, 0.89, 0.25], [0.09, 0.24, 0.38]]}, {"site": "H8", "mean": 0.53, "tensor": [[0.34, 0.08, -0.13], [0.09, 0.36, -0.23], [-0.16, -0.23, 0.9]]}, {"site": "F", "mean": -1.3, "tensor": [[-1.27, 0.04, -0.06], [-0.02, -1.34, -0.03], [0.01, 0.05, -1.3]]}], "infrared_active_frequencies_cm-1": [36, 48, 49, 65, 71, 82, 88, 91, 98, 129, 131, 154, 162, 169, 172, 177, 182, 199, 200, 205, 212, 220, 224, 228, 235, 243, 253, 262, 264, 287, 289, 310, 310, 549, 552, 560, 563, 570, 585, 605, 609, 614, 614, 638, 645, 657, 674, 696, 707, 769, 785, 826, 841, 844, 865, 875, 879, 1629, 1640, 1645, 1659, 1675, 1691, 1703, 1709, 3377, 3386, 3389, 3397, 3465, 3466, 3483, 3484, 3489, 3500, 3534, 3535, 3563, 3564, 3667, 3683], "permittivity_that_each_adds": [0.1, 0.02, 0.17, 0.0, 0.16, 0.17, 0.13, 0.01, 0.04, 0.06, 0.01, 0.07, 0.17, 0.11, 0.04, 0.03, 0.06, 0.05, 0.0, 0.01, 0.08, 0.0, 0.1, 0.0, 0.0, 0.09, 0.01, 0.06, 0.03, 0.01, 0.01, 0.01, 0.01, 0.01, 0.02, 0.0, 0.02, 0.02, 0.0, 0.02, 0.04, 0.03, 0.05, 0.06, 0.01, 0.02, 0.01, 0.04, 0.02, 0.0, 0.01, 0.01, 0.0, 0.0, 0.02, 0.01, 0.0, 0.0, 0.0, 0.0, 0.0, 0.0, 0.0, 0.0, 0.0, 0.0, 0.01, 0.01, 0.01, 0.01, 0.01, 0.0, 0.0, 0.0, 0.01, 0.0, 0.01, 0.0, 0.01, 0.0, 0.0], "other_optical_frequencies_cm-1": [36, 42, 50, 50, 58, 62, 75, 83, 86, 94, 104, 104, 128, 131, 155, 156, 161, 165, 175, 186, 187, 192, 204, 211, 221, 221, 229, 233, 239, 248, 265, 277, 288, 291, 310, 311, 531, 535, 554, 560, 572, 576, 588, 593, 624, 629, 639, 640, 662, 666, 695, 727, 732, 737, 824, 832, 854, 863, 868, 888, 1633, 1660, 1676, 1691, 1701, 1704, 1723, 1724, 3380, 3381, 3397, 3409, 3465, 3468, 3469, 3480, 3490, 3504, 3511, 3524, 3563, 3565, 3648, 3667], "highest_polar_longitudinal_frequency_cm-1": 3683}, "structure": {"cell": {"a": 6.69, "b": 13.091, "c": 6.545, "beta": 90.5}, "sites": [["K", "4e", 0.1644, 0.1307, 0.5002], ["O", "4e", 0.0458, 0.1745, 0.108], ["O", "4e", 0.2143, 0.5691, 0.8885], ["O", "4e", 0.3016, 0.062, 0.8725], ["O", "4e", 0.4631, 0.6856, 0.1373], ["H", "4e", 0.0907, 0.6614, 0.4375], ["H", "4e", 0.1299, 0.1304, 0.0231], ["H", "4e", 0.2524, 0.5887, 0.7508], ["H", "4e", 0.3079, 0.6063, 0.9774], ["H", "4e", 0.304, 0.5097, 0.4141], ["H", "4e", 0.4334, 0.088, 0.9122], ["H", "4e", 0.4088, 0.7469, 0.6048], ["H", "4e", 0.4182, 0.6693, 0.2753], ["F", "4e", 0.337, 0.6314, 0.5098]], "relaxed_in": "r²SCAN+rVV10", "starting_structure": "a measured one from the Crystallography Open Database"}, "ground_state": {"method": "r²SCAN+rVV10", "program": "dft", "energy_above_hull_meV_per_atom": 0, "magnetic_order": "none"}, "notes_on_the_results": {"notes": ["Light that passes straight through the layers has indices of 1.377 and 1.378, which differ by 0.001.", "For a field straight across the layers the static permittivity is 4.09. Of the 2.32 that the ions add to the mean permittivity, 0.17 comes from the vibration at 162 cm⁻¹ (kinetic energy 43% K, 35% O and 19% F). The lowest vibration that adds 0.1 or more is at 36 cm⁻¹ (51% O, 32% K and 12% F), and adds 0.10. The polar vibrations' mean frequency, weighted by what each adds and taken over inverse squares, is 93 cm⁻¹.", "The lowest optical vibration's kinetic energy is 51% O, 32% K and 12% F, and the highest one's 93% H.", "The lowest vibration at Γ, at 36 cm⁻¹, is too near zero to tell whether the crystal would distort.", "The structure's symmetry forbids piezoelectricity."], "on_the_method": {"known_error": "In our tests against measurements, in r²SCAN, electronic permittivities of main-group and closed-shell compounds were typically 4% too high (65 crystals), and static ones under 20 were 4% off (85, mostly measured at room temperature), but no tested crystal was molecular or hydrogen-bonded."}}, "run_times": {"this_property": ["r²SCAN+rVV10 finite-difference Γ-point phonons with their ground state (56 atoms, 16 k-points): 10 min on 16 vCPUs (Intel Xeon).", "r²SCAN DFPT permittivity and Born charges with their ground state (56 atoms, 16 k-points, further k-points of its own for the field's response): 28 s on 16 vCPUs (Intel Xeon).", "Together these used 2.8 vCPU-hours."]}}